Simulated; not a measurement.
{"formula": "BaCaMgSbP", "space_group": "Cmc2_1", "property": "point defect", "of": {"defect": "C on P's site"}, "method": {"name": "HSE06 supercell at one k-point, with the atoms held where r²SCAN+rVV10 left them after a search in PBEsol, and corrected for its size", "program": "VASP 6.6.1, with our DFT code for the band gap and the permittivities, and pydefect 0.10.1 for the correction"}, "notes": ["Charges from +1 to −1 were calculated, in a supercell of 50 atoms whose images lie 11.8 Å apart. There, at one mean-value k-point, away from Γ, VASP relaxed ten defect structures with PBEsol, and then, with r²SCAN+rVV10, the best at each charge that the defect held. A relaxation stops, often at its first step in the second functional, once it is predicted to gain under 4 meV more in the first or 8 meV in the second, and that gain is counted. One that runs out of steps may have up to 50 meV left. The size correction (after Kumagai and Oba) uses a static permittivity of 13.8 to 16.6 by axis.", "Only the nearest neighbours are listed, so longer bonds may be left out.", "The remaining notes are on the crystal's structure and ground state.", "Without spin–orbit coupling, a narrow gap in r²SCAN+rVV10 of a compound of Sb, Te, Hg or Tl can be too wide as well as too narrow."], "structure": {"cell": {"a": 4.514, "b": 17.364, "c": 7.668}, "sites": [["Ba", "4a", 0, 0.2166, 0], ["Ca", "4a", 0, 0.0333, 0.3654], ["Mg", "4a", 0, 0.4073, 0.1951], ["Sb", "4a", 0, 0.4344, 0.5741], ["P", "4a", 0, 0.1574, 0.6087]], "relaxed_in": "r²SCAN+rVV10", "starting_structure": "a calculated one from the Open Quantum Materials Database"}, "values": {"host_band_gap_eV": 1.3, "stable_charges": [0, -1], "transition_levels": [{"charges": "0/-1", "above_valence_band_eV": 0.6, "below_conduction_band_eV": 0.7}]}, "ground_state": {"method": "r²SCAN+rVV10", "program": "our DFT code", "energy_above_hull_meV_per_atom": 21, "magnetic_order": "none"}, "notes_on_the_results": {"notes": ["VASP then ran HSE06 on three of the defect's structures and on the perfect cell, with the atoms held. Those are the states that were stable in r²SCAN or might become so, and the hybrid hasn't tested any other charge. The valence-band top is the perfect cell's highest level, moved by r²SCAN's step from its k-point to the true top, and the gap of 1.3 eV is HSE06's by our DFT code. These values leave out spin–orbit coupling, which narrows the ground state's gap by 0.08 eV.", "As the Fermi level rises through the gap, the defect's charge goes from 0 to −1. (0/−1) lies 0.60 eV above the valence-band top and 0.70 eV below the conduction-band bottom. No positive state was found to be stable in the gap.", "Counting from the valence-band top, the study from r²SCAN+rVV10's energies, in the same gap, has (0/−1) at 0.60 eV.", "At a charge of −1, it has 2 Mg at 2.28 Å, 1 Ca at 2.56 Å and 3 Ba at 2.95 to 3.09 Å, where P had 2 Mg at 2.61 Å, 1 Ca at 2.85 Å and 3 Ba at 3.17 to 3.25 Å. At a charge of 0, with one unpaired electron and 74% of the atoms' spin on one C, it has 2 Mg at 2.31 Å, 1 Ca at 2.62 Å and 3 Ba at 2.91 to 3.36 Å, where P had 2 Mg at 2.61 Å, 1 Ca at 2.85 Å and 3 Ba at 3.17 to 3.25 Å."], "on_the_method": {"known_error": "Only two deep acceptors' levels were checked, which were 0.06 and 0.13 eV deeper than measured."}}, "run_times": {"this_property": ["Our DFT code, r²SCAN single point, 2 runs (10 atoms): 9 s (36 k-points) and 18 s (160 k-points) on 4 vCPUs (AMD EPYC).", "Our DFT code, r²SCAN single point with band energies, 2 runs (10 atoms, 36 k-points): 15 s (bands at 17 k-points) and 26 s (bands at 62 k-points) on 4 vCPUs (AMD EPYC).", "Our DFT code, HSE06 single point with band energies (10 atoms, 48 k-points, bands at 1 k-point): 1.9 min on 16 vCPUs (Intel Xeon).", "Our DFT code, r²SCAN single point with band energies (10 atoms, 80 k-points, bands at 4 k-points): 23 s on 4 vCPUs (Intel Xeon).", "Our DFT code, r²SCAN DFPT Γ-point phonons, permittivity and Born charges with their ground state (10 atoms, 80 k-points, 270-point k-mesh for the density and further k-points of its own for the field's response): 2.5 min on 16 vCPUs (Intel Xeon).", "pydefect, finite-size charge corrections, 16 runs: 1 to 4 s each on 4 vCPUs (AMD EPYC), summing to 39 s.", "Its runs, timed or not, include those on the perfect crystal, and the semilocal search for the defect's structures."]}}